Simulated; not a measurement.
{"formula": "BaGeS3", "space_group": "C2/m", "property": "band gap", "method": {"name": "HSE06, without phonons or spin–orbit coupling, but for the values that name the coupling", "program": "dft", "known_error": "In our tests on 150 semiconductors to which it gave 1 to 4 eV, HSE06 missed the measured gap by 0.3 eV on average, and was up to about 1 eV too narrow in ionic ones."}, "notes": ["HSE06's band edges were sought on its k-mesh, at points where the ground state's bands lie at or near their edges, and where its own levels pointed to a narrower gap. So a place that symmetry doesn't fix is usually taken from those bands, and is only rough.", "Coordinates of k are in the reciprocal axes of the conventional cell."], "caution": "The crystal's structure or ground state is in some doubt; see the notes after the results.", "values": {"band_gap_eV": 3.2, "gap_type": "indirect, but nearly direct", "valence_top_at": "near k = (0.47, 0, 0.26)", "conduction_bottom_at": "Γ", "least_direct_gap_eV": 3.22, "least_direct_gap_at": "Γ", "band_gap_with_spin_orbit_eV": 3.2}, "structure": {"cell": {"a": 11.214, "b": 9.239, "c": 4.985, "beta": 91.5}, "sites": [["Ba", "4i", 0.1913, 0, 0.7438], ["Ge", "4g", 0, 0.332, 0], ["S", "4i", 0.3947, 0, 0.2275], ["S", "8j", 0.1254, 0.2073, 0.2398]], "relaxed_in": "r²SCAN+rVV10", "starting_structure": "a calculated one from the Alexandria database"}, "ground_state": {"method": "r²SCAN+rVV10", "program": "dft", "energy_above_hull_meV_per_atom": 30, "band_gap_eV": 2.47, "magnetic_order": "none"}, "notes_on_the_results": {"notes": ["Spin–orbit coupling doesn't change the gap in r²SCAN on this structure, and so is taken not to change HSE06's.", "The remaining notes are on the crystal's structure and ground state.", "The crystal lies 30 meV per atom above another structure of this formula, one from the Materials Project in space group P2_1/c."]}, "run_times": {"this_property": ["HSE06 single point with band energies (10 atoms, 45 k-points, bands at 8 k-points): 20 s on 16 vCPUs (Intel Xeon).", "r²SCAN single point, 2 runs (10 atoms): 6 s (40 k-points) and 15 s (160 k-points) on 4 vCPUs (Intel Xeon).", "r²SCAN single point with band energies (10 atoms, 40 k-points, bands at 87 k-points): 7 s on 16 vCPUs (Intel Xeon).", "r²SCAN single point with band energies, 2 runs (10 atoms, 40 k-points): 10 s (bands at 39 k-points) and 13 s (bands at 34 k-points) on 4 vCPUs (Intel Xeon).", "r²SCAN+SOC single point with band energies (10 atoms, 40 k-points, with a search for the band edges over many further k-points): 24 s on 16 vCPUs (Intel Xeon).", "Together these used 17 vCPU-minutes.", "Of these, the runs added for a study of the band edges with spin–orbit coupling (methods run: r²SCAN, r²SCAN+SOC) used 11 vCPU-minutes.", "A calculation may also rest on runs that weren't added for it."]}}